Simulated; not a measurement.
{"formula": "La2RhZn", "space_group": "P2/m", "property": "plasma frequency and Fermi velocity", "method": {"name": "r²SCAN", "program": "The DFT code and BoltzTraP2 26.3.1", "known_error": "In our tests on 28 metals, its plasma frequencies missed the measured ones by 13% in the median and were mostly too high, most of all in the magnets Fe and FeSn, at 1.7 and 2.6 times the measured."}, "notes": ["BoltzTraP2 interpolated the bands from 3996 irreducible k-points. The sums over the Fermi surface are at 300 K, without spin–orbit coupling. The plasma frequency is Drude's, unscreened. All electrons are taken to have one mean free path λ, which isn't calculated. Correlations that make electrons heavier are left out."], "values": {"plasma_frequency_eV": 3.74, "rms_fermi_velocity_1e5_m_per_s": 4.59, "resistivity_times_mean_free_path_1e-16_ohm_m2": 17.0, "lowest_plasma_frequency_eV": 3.21, "highest_plasma_frequency_eV": 4.08, "resistivity_times_mean_free_path_along_best_axis_1e-16_ohm_m2": 14.5, "resistivity_times_mean_free_path_along_worst_axis_1e-16_ohm_m2": 22.3}, "structure": {"cell": {"a": 3.829, "b": 3.759, "c": 7.034, "beta": 97.82}, "sites": [["La", "2m", 0.4179, 0, 0.2327], ["Rh", "1b", 0, 0.5, 0], ["Zn", "1f", 0, 0.5, 0.5]], "relaxed_in": "r²SCAN", "starting_structure": "a calculated one from the Alexandria database"}, "ground_state": {"method": "r²SCAN", "program": "dft", "energy_above_hull_meV_per_atom": 73, "magnetic_order": "none"}, "notes_on_the_results": {"notes": ["The plasma frequency is 4.08 eV at 6° from the normal to the bc plane, 3.87 along b and 3.21 at 6° from c, with a root mean square of 3.74. On their own k-mesh, these sums have 0.64 states per eV and atom at the Fermi level.", "The resistivity times λ is 14.5 × 10⁻¹⁶ Ω m² at 7° from the normal to the bc plane, 16.1 along b and 22.3 at 7° from c, with a harmonic mean of 17.0.", "The remaining notes are on the crystal's structure and ground state.", "Another structure of this formula, one from Alexandria in space group P2_1/m, lies 52 meV per atom below the crystal."]}, "run_times": {"this_property": ["r²SCAN single point with band energies, 4 runs (4 atoms, 448 k-points): from 21 s (bands at 207 k-points) to 35 s (bands at 320 k-points) on 4 vCPUs (Intel Xeon), summing to 1.9 min.", "r²SCAN single point with band energies, 4 runs (4 atoms, 448 k-points): from 16 s to 19 s (both of those: bands at 1,998 k-points) on 16 vCPUs (Intel Xeon), summing to 72 s.", "BoltzTraP2, band interpolation and Boltzmann transport, 3 runs (4 atoms, 4 bands): from 5 s (207 irreducible k-points) to 9 s (1,528 irreducible k-points) on 4 vCPUs (AMD EPYC), summing to 19 s.", "BoltzTraP2, band interpolation and Boltzmann transport (4 atoms, 4 bands, 3,996 irreducible k-points): 40 s on 32 vCPUs (AMD EPYC).", "Together these used 50 vCPU-minutes."]}}